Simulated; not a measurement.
{"formula": "TaPdB", "space_group": "Cmcm", "property": "plasma frequency and Fermi velocity", "method": {"name": "r²SCAN", "program": "The DFT code and BoltzTraP2 26.3.1", "known_error": "In our tests on 28 metals, its plasma frequencies missed the measured ones by 13% in the median and were mostly too high, most of all in the magnets Fe and FeSn, at 1.7 and 2.6 times the measured."}, "notes": ["BoltzTraP2 interpolated the bands from 3080 irreducible k-points. The sums over the Fermi surface are at 300 K, without spin–orbit coupling. The plasma frequency is Drude's, unscreened. All electrons are taken to have one mean free path λ, which isn't calculated. Correlations that make electrons heavier are left out."], "values": {"plasma_frequency_eV": 4.64, "rms_fermi_velocity_1e5_m_per_s": 5.5, "resistivity_times_mean_free_path_1e-16_ohm_m2": 13.8, "lowest_plasma_frequency_eV": 2.78, "highest_plasma_frequency_eV": 5.4, "resistivity_times_mean_free_path_along_best_axis_1e-16_ohm_m2": 10.5, "resistivity_times_mean_free_path_along_worst_axis_1e-16_ohm_m2": 30.8}, "structure": {"cell": {"a": 3.376, "b": 14.175, "c": 3.1}, "sites": [["Ta", "4c", 0, 0.0901, 0.25], ["Pd", "4c", 0, 0.3031, 0.25], ["B", "4c", 0, 0.4687, 0.25]], "relaxed_in": "r²SCAN", "starting_structure": "a calculated one from the Open Quantum Materials Database"}, "ground_state": {"method": "r²SCAN", "program": "dft", "energy_above_hull_meV_per_atom": 0, "magnetic_order": "none"}, "notes_on_the_results": {"notes": ["The plasma frequency is 5.40 eV along c, 5.26 along a and 2.78 along b, with a root mean square of 4.64. On their own k-mesh, these sums have 0.34 states per eV and atom at the Fermi level.", "The resistivity times λ is 10.5 × 10⁻¹⁶ Ω m² along a, 11.1 along c and 30.8 along b, with a harmonic mean of 13.8."]}, "run_times": {"this_property": ["r²SCAN single point with band energies, 4 runs (6 atoms, 576 k-points): from 12 s (bands at 194 k-points) to 18 s (bands at 320 k-points) on 4 vCPUs (AMD EPYC), summing to 64 s.", "r²SCAN single point with band energies, 4 runs (6 atoms, 576 k-points): from 9 s (bands at 460 k-points) to 13 s (bands at 1,540 k-points) on 16 vCPUs (AMD EPYC), summing to 44 s.", "BoltzTraP2, band interpolation and Boltzmann transport, 4 runs (6 atoms, 4 bands): from 8 s (194 irreducible k-points) to 76 s (3,080 irreducible k-points) on 4 vCPUs (AMD EPYC), summing to 1.8 min.", "Together these used 23 vCPU-minutes."]}}